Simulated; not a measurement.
{"formula": "AgCuAl2Se4", "space_group": "I-42m", "property": "point defect", "of": {"defect": "F on Se's site"}, "method": {"name": "HSE06 supercell at one k-point, with the atoms held where r²SCAN left them after a search in PBEsol, and corrected for its size", "program": "VASP 6.6.1, with our DFT code for the band gap and the permittivities, and pydefect 0.10.1 for the correction", "known_error": "Twenty donors' levels were 0.13 eV from measured ones on average, but the eight deeper than 0.1 eV were 0.3 off and the worst 1.2."}, "notes": ["Charges from +1 to −1 were calculated, in a supercell of 48 atoms whose images lie 10.6 Å apart. There, at one mean-value k-point, away from Γ, VASP relaxed nine defect structures with PBEsol, and then, with r²SCAN, the best at each charge that the defect held. A relaxation stops, often at its first step in the second functional, once it is predicted to gain under 4 meV more in the first or 8 meV in the second, and that gain is counted. One that runs out of steps may have up to 50 meV left. The size correction (after Kumagai and Oba) uses a static permittivity of 8.3 to 8.9 by axis.", "Only the nearest neighbours are listed, so longer bonds may be left out.", "The remaining notes are on the crystal's structure and ground state.", "r²SCAN puts Cu's and Ag's filled d levels too high, so such a compound's gap is typically 0.6 to 1.1 eV too narrow, and can close."], "structure": {"cell": {"a": 5.595, "c": 11.775}, "sites": [["Ag", "2a", 0, 0, 0], ["Cu", "2b", 0, 0, 0.5], ["Al", "4d", 0, 0.5, 0.25], ["Se", "8i", 0.2346, 0.2346, 0.368]], "relaxed_in": "r²SCAN", "starting_structure": "a calculated one from the Alexandria database"}, "values": {"host_band_gap_eV": 1.75, "stable_charges": [1, -1], "transition_levels": [{"charges": "+1/-1", "above_valence_band_eV": 1.17, "below_conduction_band_eV": 0.57}]}, "ground_state": {"method": "r²SCAN", "program": "our DFT code", "energy_above_hull_meV_per_atom": 34, "magnetic_order": "none"}, "notes_on_the_results": {"notes": ["VASP then ran HSE06 on three of the defect's structures and on the perfect cell, with the atoms held. Those are the states that were stable in r²SCAN or might become so, and the hybrid hasn't tested any other charge. The valence-band top is the perfect cell's highest level, moved by r²SCAN's step from its k-point to the true top, and the gap of 1.7 eV is HSE06's by our DFT code.", "As the Fermi level rises through the gap, the defect's charge goes from +1 to −1. (+1/−1) lies 1.17 eV above the valence-band top and 0.57 eV below the conduction-band bottom. It takes more than one electron at once (negative U), and there the charge 0 lies 0.41 eV higher.", "Counting from the valence-band top, the study from r²SCAN's energies, in the same gap, has (+1/−1) at 1.07 eV.", "At a charge of +1, it has 2 Al at 1.87 Å, where Se had 1 Cu at 2.42 Å, 2 Al at 2.42 Å and 1 Ag at 2.61 Å (of which 1 Ag is now 3.91 Å away and 1 Cu is now 3.97 Å away), and lies 1.0 Å off the site, and one Cu atom has moved 0.8 Å away from the defect's site. At a charge of −1, it has 2 Al at 1.74 to 2.02 Å, where Se had 1 Cu at 2.42 Å, 2 Al at 2.42 Å and 1 Ag at 2.61 Å (of which 1 Ag is now 2.98 Å away and 1 Cu is now 3.03 Å away), and lies 1.5 Å off the site, and one Cu atom has moved 1.2 Å off its site."]}, "run_times": {"this_property": ["Our DFT code, r²SCAN single point (8 atoms, 75 k-points): 11 s on 4 vCPUs (Intel Xeon Platinum 8488C).", "Our DFT code, HSE06 single point (8 atoms, 75 k-points): 35 s on 16 vCPUs (Intel Xeon).", "Our DFT code, r²SCAN single point with band energies (8 atoms, 147 k-points, bands at 4 k-points): 12 s on 4 vCPUs (Intel Xeon).", "Our DFT code, r²SCAN DFPT Γ-point phonons, permittivity and Born charges with their ground state (8 atoms, 147 k-points, 8×8×8 k-mesh for the density and further k-points of its own for the field's response): 3.2 min on 4 vCPUs (Intel Xeon 6975P-C).", "pydefect, finite-size charge corrections, 10 runs: 2 to 3 s each on 4 vCPUs (Intel Xeon), summing to 26 s.", "Its runs, timed or not, include those on the perfect crystal, and the semilocal search for the defect's structures."]}}